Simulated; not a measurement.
{"formula": "FeIr6Ga", "space_group": "P4/mmm", "property": "electric field gradients and quadrupole couplings", "method": {"name": "r²SCAN", "program": "dft", "known_error": "These runs use the DFT code's usual PAW data, as the ground state did."}, "notes": ["The gradients are for atoms at rest. Vzz is the tensor's principal value of largest size. A coupling is the size of eQVzz/h, for the isotope's tabulated quadrupole moment Q (Stone, IAEA, INDC(NDS)-0833, 2021). A site's number counts its element's sites in the structure's order.", "Spin–orbit coupling is left out, which can move the gradients at and beside Ir. In our tests it moved some heavy elements' by next to nothing, and Bi's in Bi₂Se₃ by over half.", "The gradients are those of the magnetic state, whose order, uneven filling of the orbitals or slight distortion can give a site a gradient or an asymmetry that the structure's symmetry forbids. Where it makes a site's atoms differ, the largest is given. An NQR line leaves out the hyperfine field of that order, which would split it.", "The remaining notes are on the crystal's structure and ground state.", "r²SCAN puts the magnetic metals Cr, Fe and Co too low in energy beside many of their compounds, so one that has been made can seem unstable, most of all where that element is among its competing phases.", "r²SCAN can give a metal moments that are too large, or that the real one lacks, and can choose the wrong order."], "caution": "Some of these results are doubtful; see the notes after them.", "values": {"sites": {"Fe": {"Vzz_1e21_V_per_m2": 0.38, "asymmetry": 0.0}, "Ir1": {"Vzz_1e21_V_per_m2": -6.26, "asymmetry": 0.0, "Vzz_axis": "along c", "isotope": "191Ir", "quadrupole_coupling_size_MHz": 124, "highest_NQR_line_MHz": 61.8}, "Ir2": {"Vzz_1e21_V_per_m2": -10.7, "asymmetry": 0.0, "Vzz_axis": "along c", "isotope": "191Ir", "quadrupole_coupling_size_MHz": 212, "highest_NQR_line_MHz": 106}, "Ir3": {"Vzz_1e21_V_per_m2": -9.86, "asymmetry": 0.04, "Vzz_axis": "at right angles to c", "isotope": "191Ir", "quadrupole_coupling_size_MHz": 194, "highest_NQR_line_MHz": 97.3}, "Ga": {"Vzz_1e21_V_per_m2": 0.29, "asymmetry": 0.0, "isotope": "69Ga", "quadrupole_coupling_size_MHz": 1.19, "highest_NQR_line_MHz": 0.595}}}, "structure": {"cell": {"a": 3.838, "c": 7.61}, "sites": [["Fe", "1a", 0, 0, 0], ["Ir", "1c", 0.5, 0.5, 0], ["Ir", "1d", 0.5, 0.5, 0.5], ["Ir", "4i", 0, 0.5, 0.2458], ["Ga", "1b", 0, 0, 0.5]], "relaxed_in": "r²SCAN", "starting_structure": "a calculated one from the Alexandria database"}, "ground_state": {"method": "r²SCAN", "program": "dft", "energy_above_hull_meV_per_atom": 96, "magnetic_order": "ferromagnetic", "kind_of_order_is_decided_in_this_method": false}, "notes_on_the_results": {"notes": ["By Löwdin's projections in the DFT code, Ir1's d orbitals hold 7.95 electrons, and dxy + dx²−y² − (dxz + dyz)/2 − dz² is +0.11, with z along the axis of Vzz; Ir2's d orbitals hold 7.94 electrons, and dxy + dx²−y² − (dxz + dyz)/2 − dz² is +0.08, with z along the axis of Vzz; Ir3's d orbitals hold 7.96 electrons, and dxy + dx²−y² − (dxz + dyz)/2 − dz² is +0.09, with z along the axis of Vzz. These counts move charge from anions to cations, so they compare only between sites with like neighbours, and to about 0.03 electron. A positive imbalance makes Vzz more positive, but uneven p orbitals, which aren't counted, often outweigh it.", "The gradient at Ir1, Ir2 and Ir3 is less sure than the known error says.", "At Fe and Ga, a coarser mesh of k-points may change the gradient by up to a quarter, or by 0.04 × 10²¹ V/m² where it is small.", "The remaining notes are on the crystal's structure and ground state.", "The magnetic order is undecided, since the lowest states are too close to rank with confidence."]}, "run_times": {"this_property": ["r²SCAN single point with electric field gradients (8 atoms, 3,388 k-points, spin-polarised): 33 s on 16 vCPUs (Intel Xeon).", "r²SCAN single point with electric field gradients on a coarser k-mesh as a check (8 atoms, 1,690 k-points, spin-polarised): 51 s on 4 vCPUs (Intel Xeon).", "r²SCAN single point (8 atoms, 800 k-points, spin-polarised): 72 s on 4 vCPUs (AMD EPYC).", "Together these used 17 vCPU-minutes."]}}